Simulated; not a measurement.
{"formula": "LaPtSb", "space_group": "F-43m", "property": "effective masses", "method": {"name": "r²SCAN+rVV10 without spin–orbit coupling or phonons, as the bare bands' conductivity masses, averaged over each edge's carriers at 300 K", "program": "The DFT code and BoltzTraP2 26.3.1", "known_error": "In our tests against HSE06 with spin–orbit coupling, r²SCAN's mean masses were 8% off for the electrons of 12 semiconductors and 13% off for the holes of nine, which were mostly too light."}, "notes": ["The distance to the next band is the least at one k-point, among the states within 0.1 eV of the edge.", "A density-of-states mass gives the effective density of states at 300 K, and can lie under the conductivity mass where a band isn't parabolic.", "Spin–orbit coupling on its heavy atoms can change the masses markedly.", "Spin–orbit coupling splits a degenerate valence top, and in our tests on nine cubic crystals made the holes' density-of-states mass 1.8 times lighter.", "The remaining notes are on the crystal's structure and ground state.", "The ground state's two gaps alone don't show whether spin–orbit coupling has inverted the bands.", "Without spin–orbit coupling, a narrow gap in r²SCAN+rVV10 of a compound of Sb, Te, Hg or Tl can be too wide as well as too narrow.", "With spin–orbit coupling a gap in r²SCAN+rVV10 is usually too narrow, unless the bands are inverted, so it needn't be nearer the real one than the gap without."], "caution": "The crystal's structure or ground state is in some doubt; see the notes after the results.", "values": {"electron_mass_mₑ": 0.049, "electron_density_of_states_mass_mₑ": 0.042, "effective_density_of_conduction_states_at_300_K_per_cm3": 2.2e+17, "conduction_bottom_at": "Γ", "distance_to_the_next_conduction_band_eV": 0.82, "hole_mass_mₑ": 0.26, "hole_density_of_states_mass_mₑ": 0.76, "effective_density_of_valence_states_at_300_K_per_cm3": 1.7e+19, "valence_top_at": "Γ", "distance_to_the_next_valence_band_eV": 0.0}, "structure": {"cell": {"a": 6.809}, "sites": [["La", "4a", 0, 0, 0], ["Pt", "4c", 0.25, 0.25, 0.25], ["Sb", "4b", 0.5, 0.5, 0.5]], "relaxed_in": "r²SCAN+rVV10", "starting_structure": "a calculated one from the Alexandria database"}, "ground_state": {"method": "r²SCAN+rVV10", "program": "dft", "energy_above_hull_meV_per_atom": 55, "magnetic_order": "none"}, "notes_on_the_results": {"notes": ["Three bands meet at the valence top, to within 5 meV.", "The remaining notes are on the crystal's structure and ground state.", "The crystal lies 55 meV per atom above another structure of this formula, one built by analogy with a form of PrPtSb, in space group P6_3mc."]}, "run_times": {"this_property": ["r²SCAN+rVV10 single point with band energies, 6 runs (3 atoms, 7×7×7 k-mesh): from 4 s (bands at 35 k-points) to 9 s (bands at 320 k-points) on 4 vCPUs (AMD EPYC), summing to 40 s.", "BoltzTraP2, band interpolation and Boltzmann transport (3 atoms, 4 bands, 321 irreducible k-points): 21 s on 4 vCPUs (AMD EPYC).", "Together these used 4.1 vCPU-minutes."]}}